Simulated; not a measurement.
{"formula": "Ba2SrZn2Ga2", "space_group": "R-3m", "property": "electric field gradients and quadrupole couplings", "method": {"name": "r²SCAN+rVV10", "program": "dft", "known_error": "These runs use the DFT code's usual PAW data, as the ground state did."}, "notes": ["The gradients are for atoms at rest. Vzz is the tensor's principal value of largest size. A coupling is the size of eQVzz/h, for the isotope's tabulated quadrupole moment Q (Stone, IAEA, INDC(NDS)-0833, 2021).", "The gradients are those of the magnetic state, whose order, uneven filling of the orbitals or slight distortion can give a site a gradient or an asymmetry that the structure's symmetry forbids. Where it makes a site's atoms differ, the largest is given. An NQR line leaves out the hyperfine field of that order, which would split it.", "The remaining notes are on the crystal's structure and ground state.", "r²SCAN+rVV10 can give a metal moments that are too large, or that the real one lacks, and can choose the wrong order."], "caution": "Some of these results are doubtful; see the notes after them.", "values": {"sites": {"Ba": {"Vzz_1e21_V_per_m2": 2.14, "asymmetry": 0.0, "isotope": "137Ba", "quadrupole_coupling_size_MHz": 12.2, "highest_NQR_line_MHz": 6.11}, "Sr": {"Vzz_1e21_V_per_m2": 0.24, "asymmetry": 0.0, "isotope": "87Sr", "quadrupole_coupling_size_MHz": 1.8, "highest_NQR_line_MHz": 0.3}, "Zn": {"Vzz_1e21_V_per_m2": 9.69, "asymmetry": 0.0, "isotope": "67Zn", "quadrupole_coupling_size_MHz": 28.6, "highest_NQR_line_MHz": 8.58}, "Ga": {"Vzz_1e21_V_per_m2": 5.64, "asymmetry": 0.0, "Vzz_axis": "along c", "isotope": "69Ga", "quadrupole_coupling_size_MHz": 23.3, "highest_NQR_line_MHz": 11.7}}}, "structure": {"cell": {"a": 4.567, "c": 37.383}, "sites": [["Ba", "6c", 0, 0, 0.1131], ["Sr", "3a", 0, 0, 0], ["Zn", "6c", 0, 0, 0.387], ["Ga", "6c", 0, 0, 0.2775]], "relaxed_in": "r²SCAN+rVV10", "starting_structure": "a calculated one from the Alexandria database"}, "ground_state": {"method": "r²SCAN+rVV10", "program": "dft", "energy_above_hull_meV_per_atom": 24, "magnetic_order": "ferromagnetic", "kind_of_order_is_decided_in_this_method": false}, "notes_on_the_results": {"notes": ["At Ba, Sr and Zn, a coarser mesh of k-points may change the gradient by up to a quarter, or by 0.04 × 10²¹ V/m² where it is small.", "The remaining notes are on the crystal's structure and ground state.", "The magnetic order is undecided, since no order with opposed spins was tried."]}, "run_times": {"this_property": ["r²SCAN+rVV10 single point with electric field gradients (7 atoms, 2,000 k-points, spin-polarised): 73 s on 16 vCPUs (Intel Xeon).", "r²SCAN+rVV10 single point with electric field gradients on a coarser k-mesh as a check (7 atoms, 784 k-points, spin-polarised): 53 s on 4 vCPUs (Intel Xeon).", "Together these used 23 vCPU-minutes."]}}